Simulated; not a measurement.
{"formula": "La2MgPdO6", "space_group": "P2_1/c", "property": "refractive index and optical absorption", "method": {"name": "r²SCAN by independent particles, moved to HSE06's gap, without excitons, local fields, phonons or spin–orbit coupling", "program": "dft", "known_error": "In our tests on 54 crystals with direct gaps over 1.2 eV, it missed the refractive index measured below the gap by 3% on average, while Abbe numbers were about a quarter too high, and absorption near the edge was often only half the measured."}, "notes": ["r²SCAN misplaces the f levels of La, so the transitions from or to them are unreliable.", "If this gap lies between the filled and the empty d levels of Pd, excitations within that shell can absorb light far below it.", "The onsets share the error of HSE06's gap. We have no test on such crystals, and in our tests on nine compounds of Pd, Pt or Ir without moments, none an oxide, fluoride or chloride, HSE06 missed the measured gap by 0.3 eV on average, either way.", "Coordinates of k are in the reciprocal axes of the conventional cell.", "The remaining notes are on the crystal's structure and ground state.", "In our tests on compounds of Rh, Ir, Pd, Pt or Au with oxygen or a halogen, the gap in r²SCAN was typically 30 to 50% narrower than HSE06's, which may itself be too wide."], "structure": {"cell": {"a": 5.579, "b": 5.611, "c": 9.656, "beta": 125.22}, "sites": [["La", "4e", 0.2581, 0.0384, 0.7499], ["Mg", "2a", 0, 0, 0], ["Pd", "2d", 0.5, 0, 0.5], ["O", "4e", 0.1731, 0.017, 0.253], ["O", "4e", 0.2587, 0.71, 0.0429], ["O", "4e", 0.3346, 0.2155, 0.0433]], "relaxed_in": "r²SCAN", "starting_structure": "a calculated one from the Alexandria database"}, "values": {"refractive_index_at_long_wavelengths": 2.27, "electronic_permittivity": 5.15, "refractive_index_at_589_nm": 2.36, "refractive_index_at_589_nm_by_polarisation": {"at 58° from c": 2.35, "along b": 2.36, "at 23° from a": 2.38}, "birefringence_at_long_wavelengths": 0.026, "birefringence_at_589_nm": 0.03, "abbe_number": 18, "onset_of_direct_absorption_at_1_per_μm_eV": 3.63, "onset_above_band_gap_eV": 0.2, "onset_of_direct_absorption_at_10_per_μm_eV": 3.9, "direct_absorption_at_589_nm_per_μm": 0, "efficiency_of_an_ideal_solar_cell_0.5_μm_thick_by_direct_absorption_percent": 0.9}, "ground_state": {"method": "r²SCAN", "program": "dft", "energy_above_hull_meV_per_atom": 0, "magnetic_order": "none"}, "notes_on_the_results": {"notes": ["Every transition is moved up by 1.32 eV, which makes the least direct gap 3.43 eV, as in HSE06. That is also its band gap.", "The transition across r²SCAN's least direct gap, at the zone-boundary point k = (0.5, 0.5, −0.5), is forbidden or nearly so: its Kane energy 2|p|²/m is under 0.01 eV. The first transition at that point whose mean Kane energy is 1 eV or more lies 1.80 eV higher.", "Some polarisation reaches 1 per μm at 3.56 eV, and at 3.74 eV all of them do, a spread of 0.17 eV.", "Up to 10 eV, the mean ε₂, smoothed, has peaks of 6.5 at 4.9 eV and 5.4 at 6.9 eV."]}, "run_times": {"this_property": ["HSE06 single point with band energies (20 atoms, 32 k-points, bands at 1 k-point): 1.7 min on 16 vCPUs (Intel Xeon).", "r²SCAN single point with independent-particle optics, 2 runs (20 atoms, 72 k-points): 22 s (1 k-point for the optics, 86 empty bands) and 9.8 min (114 empty bands) on 4 vCPUs (AMD EPYC).", "Together these used 67 vCPU-minutes."]}}